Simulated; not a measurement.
{"formula": "Na15SnGe8P", "space_group": "Cmcm", "property": "Mössbauer parameters", "of": {"nucleus": "119Sn"}, "method": {"name": "r²SCAN", "program": "dft", "known_error": "In our tests its isomer shifts missed 27 measured ones by 0.12 mm/s on average, and its splittings were typically a quarter off, and too large for tin(II)."}, "notes": ["The parameters are for atoms at rest. Velocities are for the γ ray of 23.87 keV. The splitting has the sign of eQVzz, for the excited level's tabulated quadrupole moment Q of −132 mb (Stone, IAEA, INDC(NDS)-0833, 2021).", "The isomer shift is against CaSnO₃ or SnO₂, from the density at the nucleus by a straight line that is fitted to the measured shifts of 27 sites. How well it ranks similar crystals hasn't been tested.", "Spin–orbit coupling is left out, which can move the gradients at and beside Sn. In our tests it moved some heavy elements' by next to nothing, and Bi's in Bi₂Se₃ by over half."], "caution": "The crystal's structure or ground state is in some doubt; see the notes after the results.", "values": {"sites": {"Sn": {"isomer_shift_mm_per_s": 1.96, "quadrupole_splitting_mm_per_s": -0.67, "Vzz_1e21_V_per_m2": 7.5, "asymmetry": 0.71, "Vzz_axis": "along a"}}}, "structure": {"cell": {"a": 17.419, "b": 12.832, "c": 11.144}, "sites": [["Na", "4c", 0, 0.431, 0.25], ["Na", "8f", 0, 0.2507, 0.5035], ["Na", "8g", 0.0831, 0.8529, 0.25], ["Na", "8g", 0.0933, 0.1035, 0.25], ["Na", "16h", 0.1314, 0.4126, 0.6169], ["Na", "16h", 0.1886, 0.1322, 0.5029], ["Sn", "4a", 0, 0, 0], ["Ge", "8g", 0.2461, 0.7429, 0.25], ["Ge", "8g", 0.2494, 0.9452, 0.25], ["Ge", "16h", 0.1471, 0.3369, 0.1369], ["P", "4c", 0, 0.655, 0.25]], "relaxed_in": "r²SCAN", "starting_structure": "a calculated one from the Materials Project"}, "ground_state": {"method": "r²SCAN", "program": "dft", "energy_above_hull_meV_per_atom": 0, "magnetic_order": "none"}, "notes_on_the_results": {"notes": ["By Löwdin's projections, Sn's valence shell holds 1.67 s and 4.00 p electrons, of which the p orbital along the axis of Vzz holds 1.28 electrons, and the two across it 1.36 each on average. These counts move charge from anions to cations, so they compare only between sites with like neighbours, and to about 0.03 electron. In our tests an imbalance of under 0.2 electron followed the gradient poorly. In a few test crystals an s electron was worth about +3.6 mm/s of shift, and a p electron −0.4.", "The remaining notes are on the crystal's structure and ground state.", "The ground state's band edges weren't searched for again with spin–orbit coupling, so its gap with that may be too wide.", "In r²SCAN, a gap as narrow as this crystal's is often half the real one, or less."]}, "run_times": {"this_property": ["r²SCAN single point with electric field gradients (50 atoms, 36 k-points): 38 s on 16 vCPUs (Intel Xeon).", "r²SCAN single point (50 atoms, 36 k-points): 45 s on 16 vCPUs (AMD EPYC).", "Together these used 22 vCPU-minutes."]}}